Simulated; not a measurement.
{"formula": "Mg4Zn2In", "space_group": "R-3m", "property": "electric field gradients and quadrupole couplings", "method": {"name": "r²SCAN", "program": "dft", "known_error": "In our tests on 74 crystals, 83 quadrupole couplings of various elements lay typically 10% from the measured ones, and within 25% four times in five, though small ones can be far off."}, "notes": ["The gradients are for atoms at rest. Vzz is the tensor's principal value of largest size. A coupling is the size of eQVzz/h, for the isotope's tabulated quadrupole moment Q (Stone, IAEA, INDC(NDS)-0833, 2021). A site's number counts its element's sites in the structure's order.", "Spin–orbit coupling is left out, which can move the gradients at and beside In. In our tests it moved some heavy elements' by next to nothing, and Bi's in Bi₂Se₃ by over half."], "caution": "Some of these results are doubtful; see the notes after them.", "values": {"sites": {"Mg1": {"Vzz_1e21_V_per_m2": -0.48, "asymmetry": 0.0, "isotope": "25Mg", "quadrupole_coupling_size_MHz": 2.29, "highest_NQR_line_MHz": 0.687}, "Mg2": {"Vzz_1e21_V_per_m2": 0.9, "asymmetry": 0.0, "isotope": "25Mg", "quadrupole_coupling_size_MHz": 4.32, "highest_NQR_line_MHz": 1.3}, "Zn": {"Vzz_1e21_V_per_m2": 0.67, "asymmetry": 0.0, "isotope": "67Zn", "quadrupole_coupling_size_MHz": 1.98, "highest_NQR_line_MHz": 0.593}, "In": {"Vzz_1e21_V_per_m2": 1.56, "asymmetry": 0.0, "Vzz_axis": "along c (towards a neighbouring Mg)", "isotope": "115In", "quadrupole_coupling_size_MHz": 29.2, "highest_NQR_line_MHz": 4.86}}}, "structure": {"cell": {"a": 4.683, "c": 22.891}, "sites": [["Mg", "6c", 0, 0, 0.1312], ["Mg", "6c", 0, 0, 0.3879], ["Zn", "6c", 0, 0, 0.2507], ["In", "3a", 0, 0, 0]], "relaxed_in": "r²SCAN", "starting_structure": "a calculated one from the Alexandria database"}, "ground_state": {"method": "r²SCAN", "program": "dft", "energy_above_hull_meV_per_atom": 117, "magnetic_order": "none"}, "notes_on_the_results": {"notes": ["By Löwdin's projections, In's p orbital along the axis of Vzz holds 1.21 electrons, and the two across it 1.24 each on average. These counts move charge from anions to cations, so they compare only between sites with like neighbours, and to about 0.03 electron. In our tests an imbalance of under 0.2 electron followed the gradient poorly.", "At Mg1, Mg2 and Zn, a coarser mesh of k-points may change the gradient by up to a quarter, or by 0.04 × 10²¹ V/m² where it is small."]}, "run_times": {"this_property": ["r²SCAN single point with electric field gradients (7 atoms, 2,916 k-points): 19 s on 16 vCPUs (Intel Xeon).", "r²SCAN single point with electric field gradients (7 atoms, 1,372 k-points): 22 s on 4 vCPUs (Intel Xeon).", "r²SCAN single point (7 atoms, 784 k-points): 23 s on 4 vCPUs (Intel Xeon).", "Together these used 8.1 vCPU-minutes."]}}